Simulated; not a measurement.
{"formula": "Ni4Zn3Sn", "space_group": "I4/mmm", "property": "optical response and colour of a metal", "method": {"name": "r²SCAN", "program": "dft", "known_error": "In our tests on 21 metals, its reflectance near 633 nm missed the measured one by 4 percentage points in the median, but by 19 to 28 in copper, TiN and AuAl₂, and in an earlier test by 38 in VN."}, "notes": ["The spectrum is that of independent particles, without local fields or spin–orbit coupling. The free electrons' damping isn't calculated, but taken as 0.1 eV. The transitions between bands are smeared by 0.1 eV, and their lifetimes, which would smooth peaks and dips, are left out.", "A reflectance is a flat surface's at normal incidence, and the colour is that of its mirror reflection in daylight. They and ε are means over polarisations. The film is free-standing and has that mean ε, and the sunlight is AM1.5G. The sphere is far smaller than the wavelength, and a value for a range is a mean over photon energy. The dip is the lowest clear local minimum from 390 to 750 nm, and its place is only rough.", "The lowest plasmon is taken as the first energy at which ε₁ rises through zero with an ε₂ under 2, or under 5 if that zero is sharp. The strongest peak of energy loss can lie far higher. Over 8 eV ε₁ often grazes zero, so the plasmon can be many eV wide, and another zero could have counted. Its energy hasn't been tested against measurement."], "structure": {"cell": {"a": 3.985, "c": 12.6}, "sites": [["Ni", "8g", 0, 0.5, 0.1318], ["Zn", "2a", 0, 0, 0], ["Zn", "4e", 0, 0, 0.2474], ["Sn", "2b", 0, 0, 0.5]], "relaxed_in": "r²SCAN", "starting_structure": "a calculated one from the Alexandria database"}, "values": {"unscreened_plasma_energy_of_free_electrons_eV": 5.9, "least_unscreened_plasma_energy_over_polarisations_eV": 5.41, "polarisation_of_plasmon_and_onset": "along c", "lowest_plasmon_eV": 14.26, "interband_onset_eV": null, "reflectance_percent": {"450 nm": 35, "550 nm": 46, "633 nm": 57, "650 nm": 58}, "permittivity_at_633_nm": {"ε1": -5.8, "ε2": 11}, "dip_in_reflectance": {"wavelength_nm": 410, "reflectance_percent": 32}, "interband_ε2": {"0.5 eV": 41, "0.75 eV": 13, "1 eV": 11, "1.25 eV": 16, "1.5 eV": 15, "2 eV": 10, "3 eV": 7.2, "5 eV": 7.7}, "plasmonic_quality_−ε1/ε2_at_633_nm": 0.52, "colour_CIELAB": {"L*": 74, "a*": 5, "b*": 14, "C*": 14}, "sunlight_absorbed_by_an_opaque_piece_percent": 40, "daylight_through_a_10_nm_film_percent": 42, "width_of_hyperbolic_range_eV": 0.0, "absorption_of_a_small_sphere_in_water_um2_per_um3": {"400 to 700 nm": 24, "700 to 1350 nm": 7.1}, "mean_interband_ε2_from_800_to_2500_nm": 16}, "ground_state": {"method": "r²SCAN", "program": "dft", "energy_above_hull_meV_per_atom": 53, "magnetic_order": "none"}, "notes_on_the_results": {"notes": ["The free electrons' plasma energy is 5.90 eV (5.4 across c and 6.8 along c). The plasmon is given for light polarised along c, where the crystal conducts best. That polarisation's ε₁ first rises through zero at 2.93 eV, but with an ε₂ of 8.4 that is too damped to count as a plasmon. The lowest zero that is sharp, or has little loss, is the plasmon at 14.26 eV.", "Up to 8 eV, the mean ε₂ of the transitions between bands has local peaks of 16 at 1.3 eV, 17 at 4.0 eV and 9.9 at 5.4 eV. For light polarised along c, the ε₂ of the transitions between bands is already over 1 at 0.3 eV, the lowest energy that is looked at, so no onset is given. A clear window, in which it stays under 1 just above the plasmon, is looked for only where the plasmon lies under 5 eV.", "At 633 nm, by axis, ε is −4.1 + 11i across c and −9.1 + 12i along c. Depending on the polarisation, it reflects 53% across c and 65% along c, a contrast of 12 points.", "Between 0.5 and 5 eV, a small sphere of it in water absorbs with its most prominent peak at 2.52 eV, where its cross-section for each volume is 27 μm² per μm³ and ε is 0.63 + 7.6i for the polarisation that absorbs most. By 5 eV that cross-section has risen further, to 59. The sphere's plasmon needs ε₁ near −3.5 and a small ε₂.", "From 2.39 eV to 2.93 eV, ε₁ is negative for one polarisation and positive for another, and that is the widest of several such stretches. But to count as hyperbolic it has to be larger in size than ε₂ in both, and no such range is 0.05 eV wide. Within that stretch it comes nearest at 2.68 eV, where ε is 1.8 + 7.0i across c and −1.8 + 9.6i along c."]}, "run_times": {"this_property": ["r²SCAN single point with independent-particle optics (8 atoms, 576 k-points, 117 bands, k·p interpolation between the k-points): 77 s on 4 vCPUs (AMD EPYC)."]}}